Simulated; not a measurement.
{"formula": "Fe3Ni", "space_group": "Immm", "property": "magnetic ground state among collinear orders", "method": {"name": "r²SCAN", "program": "dft", "known_error": "On metals of V to Ni other than oxides and halides in our tests, it told rightly whether a magnet has a net moment or is an antiferromagnet in 82 of 96, made strong magnets' net moments 14% too large on average, and gave moments to 13 of 22 that have no magnetic order. Its competing phases and elements may have used any of our builds. Put on one zero, their energies agreed within 0.13 meV per atom in nine of ten, but about one magnetic run in fifty ended in another state."}, "notes": ["The moments are spins alone, and a site's is that within a sphere whose radius is about 0.4 of its atom's shortest bond.", "A label such as Fe1 counts that element's sites, in the structure's order.", "Moments that are too large can reverse the polarisation's sign, as they do in iron.", "r²SCAN puts the magnetic metals Cr, Fe and Co too low in energy beside many of their compounds, so one that has been made can seem unstable, most of all where that element is among its competing phases.", "In our tests r²SCAN made most magnetic metals' net moments too large, a few by over half. A weak moment can be several times too large, and even a large one may not be real."], "caution": "Some of these results are doubtful; see the notes after them.", "values": {"magnetic_order": "ferromagnetic", "kind_of_order_is_decided_in_this_method": true, "net_moment_μB_per_formula_unit": 9.23, "magnetisation_T": 2.32, "site_moments_μB": {"Fe1": 2.97, "Fe2": 2.86, "Ni": 0.97}, "spin_polarisation_at_fermi_level_percent": -66, "list_of_orders": [{"order": "parallel spins", "energy_meV_per_magnetic_atom": 0}, {"order": "spins opposed in none of the Fe1–Fe2 pairs at 2.47 Å, half of the Fe2–Fe2 pairs at 2.47 Å and half of the Fe1–Fe2 pairs at 2.82 Å", "energy_meV_per_magnetic_atom": 162}, {"order": "spins opposed in half of the Fe1–Fe2 pairs at 2.47 Å, none of the Fe2–Fe2 pairs at 2.47 Å and half of the Fe1–Fe2 pairs at 2.82 Å", "energy_meV_per_magnetic_atom": 165}, {"order": "spins opposed in all of the Fe1–Fe2 pairs at 2.47 Å, none of the Fe2–Fe2 pairs at 2.47 Å and all of the Fe1–Fe2 pairs at 2.82 Å", "energy_meV_per_magnetic_atom": 268}]}, "structure": {"cell": {"a": 2.894, "b": 3.997, "c": 8.012}, "sites": [["Fe", "2a", 0, 0, 0], ["Fe", "4j", 0.5, 0, 0.2491], ["Ni", "2c", 0.5, 0.5, 0]], "relaxed_in": "r²SCAN", "starting_structure": "a calculated one from the Alexandria database"}, "ground_state": {"method": "r²SCAN", "program": "dft", "energy_above_hull_meV_per_atom": 30}, "notes_on_the_results": {"notes": ["By their coarse meshes of k-points, the list's energies can be several meV off.", "The polarisation is averaged over about 0.1 eV, and is negative since it favours the minority spin.", "The crystal's relaxation moved far from the starting structure.", "The crystal's relaxation began in space group C2/m with 4 atoms in the primitive cell, and ended within 0.03 Å of the higher symmetry of space group Immm.", "This is the lowest state found from 19 collinear starts. The list's distances and energies, per Fe or Ni atom, are from rougher runs with fewer k-points, on the structure relaxed from parallel spins. With the two compared states relaxed and with the full k-points, the best other state lies 154 meV per Fe or Ni atom higher. The list leaves out further states, from +259 up."]}}